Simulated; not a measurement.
{"formula": "ScGa2AlO6", "space_group": "C2/c", "property": "orbital make-up of the electronic states", "method": {"name": "r²SCAN, with Löwdin's projections of the states", "program": "our DFT code", "known_error": "In our tests on 61 crystals, our DFT code and VASP agreed within 0.05 eV on a centre and 1 point on a share nine times in ten, but another choice of orbitals often changes a share by 10 to 60% of itself, and typically moves a centre by 0.1 eV, or by 0.3 for an early metal's d and 0.7 for a metal's p."}, "notes": ["Our DFT code projects the states on free atoms' orbitals, made orthogonal by Löwdin's method, and our own script averages over energy, so counts and shares are approximate.", "A shell's centre is the mean energy of the middle 80% of its filled states, over all its element's atoms, and its marks are the means around their 10% and 90% points. Its count includes its share of the bonds, so a formally empty shell has one too.", "What a shell has below the lowest energy that is counted, as in the 2s bands of N, O and F, is left out, so its count can be short.", "Energies are from the valence-band top, and states are counted down to −12 eV, or −17 for Ga 4s. A shell may have gaps between its marks, so its centre is a mean and needn't be a level. Weight in a distant band can pull a mark far out, and the centre too.", "The shares of the highest filled and the lowest empty state are means over any states that are degenerate with them. Those within 0.3 eV can differ, since a flatter band nearby can outweigh that state.", "The d shell of Sc is wide enough to take in part of the neighbours' states, so its weight in the filled states can be too high.", "The remaining notes are on the crystal's structure and ground state.", "The gap in r²SCAN is typically 20 to 30% too narrow, by our tests."], "caution": "Some of these results are doubtful; see the notes after them.", "structure": {"cell": {"a": 9.391, "b": 8.886, "c": 5.202, "beta": 98.39}, "sites": [["Sc", "4e", 0, 0.097, 0.25], ["Ga", "8f", 0.1859, 0.4072, 0.2965], ["Al", "4e", 0, 0.7262, 0.25], ["O", "8f", 0.1057, 0.2587, 0.0819], ["O", "8f", 0.1139, 0.0988, 0.6319], ["O", "8f", 0.1305, 0.4127, 0.6276]], "relaxed_in": "r²SCAN", "starting_structure": "a calculated one from the Alexandria database"}, "values": {"filled_shells": {"Sc 3d": {"electrons_per_atom": 1.2, "centre_eV": -2.92, "lower_mark_eV": -5.3, "upper_mark_eV": -1.3}, "Ga 4s": {"electrons_per_atom": 0.5, "centre_eV": -5.81, "lower_mark_eV": -6.6, "upper_mark_eV": -3.7}, "Ga 4p": {"electrons_per_atom": 0.8, "centre_eV": -3.61, "lower_mark_eV": -5.3, "upper_mark_eV": -2.0}, "Al 3p": {"electrons_per_atom": 0.6, "centre_eV": -3.78, "lower_mark_eV": -5.5, "upper_mark_eV": -2.2}, "O 2p": {"electrons_per_atom": 5.0, "centre_eV": -2.54, "lower_mark_eV": -5.3, "upper_mark_eV": -0.7}}, "shares_within_0.3_eV_of_the_valence_band_top_percent": {"O 2p": 97, "Sc 3d": 1, "the rest": 2}, "shares_within_0.3_eV_of_the_conduction_band_bottom_percent": {"Ga 4s": 36, "O 2p": 10, "Sc 3d": 3, "Ga 4p": 2, "Al 3p": 1, "the rest": 48}, "shares_of_the_highest_filled_state_percent": {"O 2p": 98, "the rest": 1}, "shares_of_the_lowest_empty_state_percent": {"Ga 4s": 37, "O 2p": 7, "Sc 3d": 2, "Ga 4p": 1, "the rest": 53}}, "ground_state": {"method": "r²SCAN", "program": "our DFT code", "energy_above_hull_meV_per_atom": 36, "magnetic_order": "none"}, "notes_on_the_results": {"notes": ["The rest of the states lies in shells that aren't named, such as most elements' outer s, or in no orbital, as between the atoms. At the conduction-band bottom it is so large that the named shells are a poor description. Most metals' empty p shells aren't projected on, so their neighbours' counts and shares take in part of that weight."]}, "run_times": {"this_property": ["Our DFT code, r²SCAN single point with density of states (20 atoms, 80 k-points, 891-point k-mesh for the density of states): 26 s on 16 vCPUs (AMD EPYC)."]}}